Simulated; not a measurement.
{"formula": "La2Th2S7", "space_group": "Imm2", "property": "band gap", "method": {"name": "HSE06, without phonons or spin–orbit coupling, but for the values that name the coupling", "program": "dft", "known_error": "In our tests on 150 semiconductors to which it gave 1 to 4 eV, HSE06 missed the measured gap by 0.3 eV on average, and was up to about 1 eV too narrow in ionic ones."}, "notes": ["The change that spin–orbit coupling makes to the gap is from HSE06 made self-consistent with it.", "Coordinates of k are in the reciprocal axes of the conventional cell."], "values": {"band_gap_eV": 1.36, "gap_type": "indirect", "valence_top_at": "Γ", "conduction_bottom_at": "zone-boundary point k = (0, 1, 0)", "least_direct_gap_eV": 1.67, "least_direct_gap_at": "zone-boundary point k = (0, 1, 0)", "band_gap_with_spin_orbit_eV": 1.33, "least_direct_gap_with_spin_orbit_eV": 1.67}, "structure": {"cell": {"a": 4.135, "b": 14.468, "c": 8.814}, "sites": [["La", "2a", 0, 0, 0], ["La", "2b", 0, 0.5, 0.0387], ["Th", "4d", 0, 0.2409, 0.2544], ["S", "2a", 0, 0, 0.3179], ["S", "4d", 0, 0.1158, 0.7244], ["S", "4d", 0, 0.3121, 0.9453], ["S", "4d", 0, 0.3565, 0.5562]], "relaxed_in": "r²SCAN", "starting_structure": "a calculated one from the Alexandria database"}, "ground_state": {"method": "r²SCAN", "program": "dft", "energy_above_hull_meV_per_atom": 57, "band_gap_eV": 0.99, "band_gap_with_spin_orbit_eV": 0.97, "magnetic_order": "none"}, "run_times": {"this_property": ["HSE06 single point with band energies (11 atoms, 81 k-points, bands at 4 k-points): 21 s on 16 vCPUs (AMD EPYC).", "HSE06 single point (11 atoms, 16 k-points): 15 s on 16 vCPUs (Intel Xeon).", "HSE06+SOC single point (11 atoms, 16 k-points): 2.1 min on 16 vCPUs (Intel Xeon).", "Together these used 43 vCPU-minutes."]}}